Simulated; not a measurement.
{"formula": "Nb2FeNi3", "space_group": "P6_3/mmc", "property": "pair of antisites", "of": {"defect": "two of Fe, Nb and Ni on each other's sites", "charge": 0}, "method": {"name": "r²SCAN supercell, relaxed in a fixed cell", "program": "dft", "known_error": "It wasn't checked against measurement; in seven tests a larger cell changed it by up to 0.34 eV, and may change it by more where the two atoms aren't neighbours or leave their sites."}, "notes": ["The remaining notes are on the crystal's structure and ground state.", "r²SCAN puts the magnetic metals Cr, Fe and Co too low in energy beside many of their compounds, so one that has been made can seem unstable, most of all where that element is among its competing phases.", "r²SCAN can give a metal moments that are too large, or that the real one lacks, and can choose the wrong order."], "structure": {"cell": {"a": 4.848, "c": 7.699}, "sites": [["Nb", "4f", "1/3", "2/3", 0.0617], ["Fe", "2a", 0, 0, 0], ["Ni", "6h", 0.8296, 0.6592, 0.25]], "relaxed_in": "r²SCAN", "starting_structure": "a calculated one from the Alexandria database"}, "values": {"energy_to_exchange_two_nearby_atoms_eV": null}, "ground_state": {"method": "r²SCAN", "program": "dft", "energy_above_hull_meV_per_atom": 51, "magnetic_order": "ferromagnetic"}, "notes_on_the_results": {"notes": ["Its energy isn't settled. The relaxation of its likeliest form didn't finish, and that may lie lower than the rest. In a supercell of 96 atoms that repeats every 9.7 Å, the calculation gave 0.49 eV for the exchange of Fe–Nb (2.84 Å). The cell's net moment changed by +0.62 μB. A lone swap's energy in this crystal may be very different, so nothing here counts as a value. A learned potential (PET-OMat) gave DFT its first guess."]}, "run_times": {"this_property": ["The learned potential PET-OMat, relaxations of a supercell with an antisite pair (96 atoms, 4 defect positions): 47 s on 16 vCPUs (AMD EPYC).", "r²SCAN relaxation in a fixed cell, with its SCF unconverged, 2 runs (96 atoms, 18 k-points, spin-polarised, 1 step): 85 min to 5.0 h each on 16 vCPUs (AMD EPYC).", "r²SCAN relaxation in a fixed cell, out of memory (96 atoms, 18 k-points, spin-polarised): 4 s on 32 vCPUs (AMD EPYC).", "r²SCAN relaxation in a fixed cell, 4 runs (96 atoms, 18 k-points, spin-polarised): from 78 min (4 steps) to 3.8 h (5 steps) on 16 vCPUs, summing to 9.7 h.", "r²SCAN single point, 12 runs (spin-polarised): from 65 s (12 atoms, 1,152 k-points) to 2.6 h (96 atoms, 18 k-points) on 16 vCPUs (AMD EPYC), summing to 13 h.", "r²SCAN single point (12 atoms, 144 k-points, spin-polarised): 64 s on 4 vCPUs (AMD EPYC).", "r²SCAN single point (96 atoms, 144 k-points, spin-polarised): 3.2 h on 32 vCPUs (Intel Xeon).", "Together these used 566 vCPU-hours.", "Its runs, timed or not, include those on the perfect crystal."]}}